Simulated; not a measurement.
{"formula": "Cs3Sc3NpS8", "space_group": "R-3m", "property": "orbital make-up of the electronic states", "method": {"name": "r²SCAN+rVV10, with Löwdin's projections of the states", "program": "our DFT code", "known_error": "In our tests on 61 crystals, our DFT code and VASP agreed within 0.05 eV on a centre and 1 point on a share nine times in ten, but another choice of orbitals often changes a share by 10 to 60% of itself, and typically moves a centre by 0.1 eV, or by 0.3 for an early metal's d and 0.7 for a metal's p."}, "notes": ["Our DFT code projects the states on free atoms' orbitals, made orthogonal by Löwdin's method, and our own script averages over energy, so counts and shares are approximate.", "A shell's centre is the mean energy of the middle 80% of its filled states, over all its element's atoms, and its marks are the means around their 10% and 90% points. Its count includes its share of the bonds, so a formally empty shell has one too.", "Energies are from the valence-band top, and states are counted down to −12 eV, or −17 for Cs 5p, Sc 3d, Np 6d and S 3p. A shell may have gaps between its marks, so its centre is a mean and needn't be a level. Weight in a distant band can pull a mark far out, and the centre too.", "In reality the 5f states of Np are much changed by spin–orbit coupling and by correlation, which are left out, so their figures are only a rough guide.", "The shares of the highest filled and the lowest empty state are means over any states that are degenerate with them. Those within 0.3 eV can differ, since a flatter band nearby can outweigh that state.", "The rest of the states lies in shells that aren't named, such as most elements' outer s, or in no orbital, as between the atoms. Most metals' empty p shells aren't projected on, so their neighbours' counts and shares take in part of that weight.", "The empty d shell of Cs isn't projected on, so the other atoms' shares take in part of that weight.", "The d shells of Sc and Np are wide enough to take in part of the neighbours' states, so their weight in the filled states can be too high.", "These states are calculated without spin–orbit coupling, which would split Cs 5p.", "The remaining notes are on the crystal's structure and ground state.", "A partly filled 5f shell has several states in r²SCAN, and a calculation can end in one that is up to 0.1 eV per atom above the lowest, with another gap and another ranking of the magnetic orders.", "The ground state's moments on neptunium are the spins alone, without the orbital moments that spin–orbit coupling brings. The real moments on neptunium, and their order, may be quite different, or they may vanish.", "r²SCAN puts the filled 5f levels of neptunium too high and the empty ones too low, so the real gap may be much wider than r²SCAN's.", "r²SCAN+rVV10 can choose the wrong magnetic order, or give one to a crystal that really has none."], "values": {"filled_shells": {"Cs 5p": {"electrons_per_atom": 6.0, "centre_eV": -8.67, "lower_mark_eV": -9.4, "upper_mark_eV": -8.2}, "Sc 3d": {"electrons_per_atom": 1.6, "centre_eV": null, "lower_mark_eV": null, "upper_mark_eV": -1.6}, "Np 6d": {"electrons_per_atom": 2.4, "centre_eV": null, "lower_mark_eV": null, "upper_mark_eV": -2.0}, "Np 5f": {"electrons_per_atom": 3.9, "centre_eV": -0.8, "lower_mark_eV": -2.2, "upper_mark_eV": -0.1}, "S 3p": {"electrons_per_atom": 4.8, "centre_eV": -2.25, "lower_mark_eV": -3.5, "upper_mark_eV": -1.1}}, "shares_within_0.3_eV_of_the_valence_band_top_percent": {"Np 5f": 62, "S 3p": 35, "Sc 3d": 1, "the rest": 3}, "shares_within_0.3_eV_of_the_conduction_band_bottom_percent": {"Np 5f": 79, "Sc 3d": 10, "S 3p": 8, "Np 6d": 1, "the rest": 2}, "shares_of_the_highest_filled_state_percent": {"Np 5f": 59, "S 3p": 39, "the rest": 2}, "shares_of_the_lowest_empty_state_percent": {"Np 5f": 80, "Sc 3d": 12, "S 3p": 5, "the rest": 2}}, "structure": {"cell": {"a": 7.679, "c": 24.265}, "sites": [["Cs", "9d", 0.5, 0, 0.5], ["Sc", "9e", 0.5, 0, 0], ["Np", "3a", 0, 0, 0], ["S", "6c", 0, 0, 0.2762], ["S", "18h", 0.162, 0.838, 0.6075]], "relaxed_in": "r²SCAN+rVV10", "starting_structure": "a calculated one from the Alexandria database"}, "ground_state": {"method": "r²SCAN+rVV10", "program": "our DFT code", "energy_above_hull_meV_per_atom": 5, "magnetic_order": "antiferromagnetic"}, "notes_on_the_results": {"notes": ["Part of Sc 3d lies far down, among the s bands, which pull its lower mark down to −9.0 eV, and can pull its centre too, which comes out at −2.75 eV, so neither is given as a value.", "Part of Np 6d lies far down, among the s bands, which pull its lower mark down to −12.2 eV, and can pull its centre too, which comes out at −4.58 eV, so neither is given as a value.", "The highest energy at which Cs 5p holds most of the states is −8.11 eV, and the next band begins 3.90 eV above that."]}, "run_times": {"this_property": ["Our DFT code, r²SCAN+rVV10 single point with density of states (30 atoms, 48 k-points, 320-point k-mesh for the density of states, spin-polarised): 4.1 min on 16 vCPUs (AMD EPYC)."]}}